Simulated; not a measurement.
{"formula": "Ba3Pt2Bi3", "space_group": "Cmcm", "property": "orbital make-up of the electronic states", "method": {"name": "r²SCAN+rVV10, with Löwdin's projections of the states", "program": "our DFT code", "known_error": "In our tests on 61 crystals, our DFT code and VASP agreed within 0.05 eV on a centre and 1 point on a share nine times in ten, but another choice of orbitals often changes a share by 10 to 60% of itself, and typically moves a centre by 0.1 eV, or by 0.3 for an early metal's d and 0.7 for a metal's p."}, "notes": ["Our DFT code projects the states on free atoms' orbitals, made orthogonal by Löwdin's method, and our own script averages over energy, so counts and shares are approximate.", "A shell's centre is the mean energy of the middle 80% of its filled states, over all its element's atoms, and its marks are the means around their 10% and 90% points. Its count includes its share of the bonds, so a formally empty shell has one too.", "Energies are from the Fermi level, and states are counted down to −12 eV, or −17 for Ba 5p, Bi 6s and Bi 6p. A shell may have gaps between its marks, so its centre is a mean and needn't be a level. Weight in a distant band can pull a mark far out, and the centre too.", "Densities of states are of both spins, and are converged to about 5%, except beside narrow peaks and in dips. Those at the Fermi level are averaged over about 0.1 eV, so beside a steep edge they take in its tail.", "The rest of the states lies in shells that aren't named, such as most elements' outer s, or in no orbital, as between the atoms. Most metals' empty p shells aren't projected on, so their neighbours' counts and shares take in part of that weight.", "The empty d shell of Ba is projected on for the shares, and not for the counts.", "The d shell of Ba is wide enough to take in part of the neighbours' states, so its weight at the Fermi level can be too high.", "These states are calculated without spin–orbit coupling, which would split Ba 5p, Bi 6p and Pt 5d."], "structure": {"cell": {"a": 4.893, "b": 12.238, "c": 16.617}, "sites": [["Ba", "4c", 0, 0.1294, 0.25], ["Ba", "8f", 0, 0.4176, 0.1094], ["Pt", "8f", 0, 0.2978, 0.6], ["Bi", "4c", 0, 0.825, 0.25], ["Bi", "8f", 0, 0.14, 0.033]], "relaxed_in": "r²SCAN+rVV10", "starting_structure": "a calculated one from the Alexandria database"}, "values": {"filled_shells": {"Ba 5p": {"electrons_per_atom": 6.0, "centre_eV": -13.68, "lower_mark_eV": -14.0, "upper_mark_eV": -13.0}, "Pt 5d": {"electrons_per_atom": 9.3, "centre_eV": -2.67, "lower_mark_eV": -3.7, "upper_mark_eV": -1.2}, "Bi 6s": {"electrons_per_atom": 1.8, "centre_eV": -10.77, "lower_mark_eV": -12.1, "upper_mark_eV": -7.7}, "Bi 6p": {"electrons_per_atom": 4.0, "centre_eV": -2.39, "lower_mark_eV": -5.0, "upper_mark_eV": -0.4}}, "states_at_the_fermi_level_per_eV_per_atom": 0.37, "mean_states_per_eV_per_atom_in_ranges_from_the_fermi_level": {"−1.5 to 0 eV": 0.74, "−0.3 to 0 eV": 0.65, "0 to 0.3 eV": 0.29, "0 to 1.5 eV": 0.4}, "shares_at_the_fermi_level_percent": {"Bi 6p": 42, "Ba 5d": 26, "Pt 5d": 22, "Bi 6s": 3, "the rest": 7}, "states_at_the_fermi_level_per_eV_per_atom_of_its_element": {"Ba 5d": 0.26, "Pt 5d": 0.32, "Bi 6s": 0.026, "Bi 6p": 0.41}}, "ground_state": {"method": "r²SCAN+rVV10", "program": "our DFT code", "energy_above_hull_meV_per_atom": 36, "magnetic_order": "none"}, "notes_on_the_results": {"notes": ["Within 1.5 eV of the Fermi level the density of states, per eV and atom and averaged over about 0.1 eV, is highest (1.00) at −1.25 eV. It stays above half of that from −1.63 to −0.08 eV, which reaches beyond those 1.5 eV. Within 1.5 eV of the Fermi level it is lowest (0.25) at +1.10 eV."]}, "run_times": {"this_property": ["Our DFT code, r²SCAN+rVV10 single point with density of states, 2 runs (16 atoms, 192 k-points, 900-point k-mesh for the density of states): 84 s to 1.9 min each on 16 vCPUs (AMD EPYC).", "Of these, the runs added for the analysis of the shells (methods run: r²SCAN+rVV10) used 22 vCPU-minutes.", "Of these, the runs added for the analysis of the Fermi level (methods run: r²SCAN+rVV10) used 30 vCPU-minutes.", "A calculation may also rest on runs that weren't added for it."]}}